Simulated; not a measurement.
{"material": "amorphous Mg₀.₈Si₀.₂O₁.₂ on 4H-SiC", "family": "amorphous insulators on GaN and silicon carbide", "design": {"channel": "4H-SiC", "host": "Mg", "guest": "Si", "share": 0.2, "nitrogen": 0}, "what": "one cell of amorphous Mg₀.₈Si₀.₂O₁.₂", "formula": "Mg48O72Si12", "method": "Quenched from the melt with the learned potential PET-MAD, which also gave the vibrations, and relaxed with its cell in r²SCAN (our DFT code). The gap with vibrations is from one snapshot, so its difference from the gap at rest is noisy. A gap is at Γ. It passes over one filled level for every 20 anions, and up to as many empty ones that are spread over fewer than ten atoms. The optical permittivity is from r²SCAN in VASP.", "check_against_measurements": {"summary": "Barriers for holes were compared with 18 photoemission values from three groups, mostly of simple oxides on GaN. A change of insulator within one group's values was 0.63 eV off, against 1.03 eV for predicting no change, but among the metal oxides alone it was hardly better than predicting no change. Barriers for electrons failed the same check (1.6 eV off, no better than no change), and oxynitrides, the interface's own dipole and the other properties are unchecked.", "properties": {"barrier for holes": {"bar": "missed, with an error in a change of 0.63 eV, where 0.5 was allowed and predicting no change gives 1.03", "least_change_taken_as_resolved": "0.65 eV"}}, "failed": {"barrier for electrons": "an error in a change of 1.63 eV, against a bar of 0.50 and 1.60 for predicting no change"}}, "known_limit": "Against 12 measured cases on GaN and SiC, ten of this method's conduction edges were within about 0.8 eV, as often high as low. MgO's was about 3 eV too low, and that of an oxide of Al and Ti 1.5 eV too high. So a change in the barrier for electrons between insulators was no better than predicting none.", "caveats": ["By our own rule, a cell is partly crystallised if its cations' strongest Bragg peak is over half a perfect crystal's. Glassy ones have 0.15 to 0.4 of it, and some lie between.", "The hybrid's gaps of these glasses can miss those of real films by about 2 eV either way. Silica's is 9.9 eV against a measured 8.9 (Afanas'ev and Stesmans, 2000), and MgO's barriers on GaN are 2.3 eV for holes and 0.1 for electrons, against a measured 1.2 and 2.8 (Supardan and colleagues, 2019)."], "quench_ps": 13.8, "partly_crystallised": false, "density_g_cm3": 2.806, "optical_permittivity_zz": 2.659, "gap_ev": {"r2scan": 3.919, "hse06": 4.935, "dielectric_dependent_pbe0": 6.889, "dielectric_dependent_pbe0_with_vibrations": 6.511}, "cations": {"Mg": {"anions_around": 4.521, "median_bond_angstrom": 2.024}, "Si": {"anions_around": 4.0, "median_bond_angstrom": 1.633}}, "largest_force_left_ev_angstrom": 0.035, "structure_from_learned_potential": {"lattice_angstrom": [[11.639, 0.0, 0.0], [0.0, 11.639, 0.0], [0.0, 0.0, 11.639]], "sites_fractional": [["Mg", 0.9281, 0.7873, 0.8735], ["O", 0.7983, 0.4366, 0.3903], ["Mg", 0.8202, 0.6168, 0.1154], ["O", 0.3814, 0.3675, 0.6953], ["O", 0.1675, 0.2264, 0.5395], ["O", 0.6109, 0.051, 0.4661], ["Mg", 0.5528, 0.6671, 0.4973], ["O", 0.6274, 0.7496, 0.6256], ["O", 0.778, 0.1346, 0.0826], ["Mg", 0.5709, 0.1768, 0.5914], ["Si", 0.4786, 0.9377, 0.1467], ["O", 0.9493, 0.491, 0.8904], ["Mg", 0.3859, 0.605, 0.9262], ["Mg", 0.5861, 0.7321, 0.9873], ["Mg", 0.2661, 0.3349, 0.8204], ["Mg", 0.1206, 0.5313, 0.8093], ["Mg", 0.7558, 0.1643, 0.4175], ["O", 0.3809, 0.2285, 0.9036], ["O", 0.1839, 0.2854, 0.1139], ["Si", 0.3603, 0.0048, 0.582], ["O", 0.4371, 0.61, 0.297], ["Mg", 0.1465, 0.4178, 0.5691], ["Mg", 0.022, 0.2745, 0.8241], ["Mg", 0.7915, 0.7996, 0.6125], ["Mg", 0.3882, 0.8526, 0.3869], ["O", 0.1347, 0.1602, 0.8824], ["O", 0.5484, 0.0272, 0.2331], ["Mg", 0.1303, 0.8299, 0.3291], ["O", 0.9904, 0.6565, 0.1326], ["O", 0.692, 0.5127, 0.7819], ["O", 0.2955, 0.4405, 0.4621], ["Mg", 0.3342, 0.2614, 0.5707], ["O", 0.2524, 0.5779, 0.161], ["O", 0.4223, 0.9941, 0.0299], ["Si", 0.8908, 0.4051, 0.9869], ["O", 0.1229, 0.8286, 0.1499], ["O", 0.5406, 0.9589, 0.8064], ["O", 0.2102, 0.9315, 0.9004], ["O", 0.8748, 0.6992, 0.7252], ["Mg", 0.7146, 0.2043, 0.9271], ["Mg", 0.8554, 0.5349, 0.7564], ["Mg", 0.2323, 0.712, 0.6025], ["Si", 0.8703, 0.1214, 0.1862], ["O", 0.8935, 0.8317, 0.0529], ["O", 0.2825, 0.7619, 0.757], ["Si", 0.3929, 0.5636, 0.174], ["Mg", 0.234, 0.4325, 0.0791], ["Mg", 0.2595, 0.9066, 0.0842], ["O", 0.6316, 0.2301, 0.7656], ["O", 0.0185, 0.0233, 0.6518], ["O", 0.3675, 0.888, 0.2185], ["O", 0.9095, 0.6159, 0.4763], ["O", 0.2197, 0.076, 0.1056], ["O", 0.739, 0.0396, 0.8845], ["Si", 0.2352, 0.1826, 0.1957], ["Mg", 0.9979, 0.6657, 0.6089], ["Mg", 0.0936, 0.0147, 0.8127], ["O", 0.4659, 0.2635, 0.4592], ["O", 0.0947, 0.7191, 0.8873], ["O", 0.9006, 0.2118, 0.7279], ["O", 0.9731, 0.0555, 0.1205], ["Si", 0.2177, 0.7924, 0.8742], ["O", 0.081, 0.806, 0.6063], ["Mg", 0.5754, 0.7117, 0.2431], ["O", 0.9249, 0.142, 0.4555], ["Mg", 0.5088, 0.0874, 0.9121], ["Mg", 0.0687, 0.174, 0.0438], ["Mg", 0.0148, 0.2592, 0.3661], ["O", 0.8636, 0.4533, 0.1129], ["Mg", 0.1509, 0.6736, 0.0667], ["Si", 0.8922, 0.4737, 0.4844], ["O", 0.1431, 0.1722, 0.2986], ["O", 0.3458, 0.0233, 0.4403], ["Mg", 0.0059, 0.1889, 0.5937], ["O", 0.5548, 0.8073, 0.3888], ["O", 0.5704, 0.8361, 0.12], ["O", 0.2273, 0.9805, 0.6248], ["O", 0.8602, 0.4458, 0.6189], ["O", 0.2876, 0.7451, 0.9863], ["O", 0.9103, 0.2438, 0.2369], ["O", 0.4349, 0.8901, 0.5914], ["O", 0.1236, 0.3714, 0.7404], ["Mg", 0.6671, 0.9369, 0.3441], ["O", 0.1321, 0.5779, 0.6416], ["Mg", 0.6027, 0.9109, 0.564], ["Mg", 0.6384, 0.3727, 0.4342], ["Mg", 0.193, 0.0996, 0.4331], ["Mg", 0.84, 0.7229, 0.3628], ["O", 0.7022, 0.2615, 0.5385], ["O", 0.3981, 0.42, 0.1648], ["O", 0.9484, 0.9535, 0.8579], ["O", 0.7976, 0.863, 0.4562], ["O", 0.699, 0.5936, 0.991], ["Mg", 0.3167, 0.603, 0.4154], ["Mg", 0.9172, 0.9753, 0.3957], ["O", 0.2472, 0.7558, 0.4196], ["Mg", 0.4632, 0.317, 0.0395], ["O", 0.7089, 0.8115, 0.8735], ["O", 0.7571, 0.3741, 0.9382], ["Mg", 0.6345, 0.1573, 0.1673], ["O", 0.253, 0.4863, 0.9203], ["O", 0.5742, 0.199, 0.0209], ["O", 0.0908, 0.9603, 0.4406], ["Mg", 0.3859, 0.3535, 0.3389], ["Mg", 0.4256, 0.4812, 0.5805], ["O", 0.4712, 0.6221, 0.0775], ["O", 0.5068, 0.6824, 0.8421], ["Mg", 0.7658, 0.3074, 0.6789], ["O", 0.8011, 0.044, 0.2847], ["O", 0.4098, 0.1192, 0.6396], ["Mg", 0.7966, 0.3663, 0.2412], ["O", 0.9589, 0.827, 0.2883], ["O", 0.3925, 0.6492, 0.572], ["Si", 0.1003, 0.9376, 0.5795], ["Mg", 0.659, 0.6781, 0.7721], ["Si", 0.9834, 0.7951, 0.1523], ["Mg", 0.8623, 0.99, 0.9991], ["Si", 0.6753, 0.9347, 0.815], ["O", 0.3622, 0.2041, 0.2486], ["Si", 0.6622, 0.4825, 0.9153], ["O", 0.9592, 0.2862, 0.9798], ["Mg", 0.4981, 0.3174, 0.8017], ["O", 0.5337, 0.4302, 0.9279], ["O", 0.665, 0.2667, 0.29], ["Mg", 0.4759, 0.1205, 0.3651], ["Mg", 0.4458, 0.7621, 0.7058], ["O", 0.5624, 0.504, 0.4918], ["O", 0.012, 0.4023, 0.4596], ["O", 0.7367, 0.6744, 0.2448], ["Mg", 0.2785, 0.098, 0.9479], ["O", 0.7375, 0.9456, 0.6856], ["Mg", 0.864, 0.0469, 0.7434]]}, "structure_after_r2scan": {"lattice_angstrom": [[11.656, -0.229, 0.011], [-0.229, 11.735, -0.171], [0.011, -0.171, 11.495]], "sites_fractional": [["Mg", 0.9189, 0.786, 0.8746], ["O", 0.7971, 0.4382, 0.3938], ["Mg", 0.8189, 0.6141, 0.1194], ["O", 0.388, 0.3708, 0.699], ["O", 0.1713, 0.224, 0.5437], ["O", 0.6177, 0.0501, 0.462], ["Mg", 0.5447, 0.658, 0.4795], ["O", 0.6292, 0.737, 0.6135], ["O", 0.7748, 0.1403, 0.0812], ["Mg", 0.5765, 0.1731, 0.5916], ["Si", 0.4808, 0.9304, 0.1467], ["O", 0.9474, 0.5007, 0.8949], ["Mg", 0.3751, 0.6239, 0.9281], ["Mg", 0.5921, 0.725, 0.9846], ["Mg", 0.27, 0.3607, 0.8221], ["Mg", 0.1137, 0.5368, 0.8117], ["Mg", 0.7599, 0.1625, 0.4179], ["O", 0.3599, 0.2526, 0.9127], ["O", 0.1867, 0.291, 0.1211], ["Si", 0.3671, 0.0038, 0.5796], ["O", 0.4348, 0.6264, 0.3019], ["Mg", 0.1479, 0.4183, 0.5702], ["Mg", 0.0244, 0.2725, 0.8265], ["Mg", 0.7928, 0.7933, 0.6129], ["Mg", 0.3903, 0.8469, 0.3883], ["O", 0.1206, 0.1559, 0.8866], ["O", 0.5494, 0.0288, 0.2292], ["Mg", 0.1298, 0.8271, 0.3325], ["O", 0.9883, 0.6613, 0.1298], ["O", 0.6903, 0.505, 0.7804], ["O", 0.2916, 0.4411, 0.4639], ["Mg", 0.3389, 0.2559, 0.579], ["O", 0.2513, 0.5849, 0.1664], ["O", 0.4254, 0.9784, 0.0287], ["Si", 0.8925, 0.4102, 0.9887], ["O", 0.1225, 0.8354, 0.1517], ["O", 0.5337, 0.9212, 0.7996], ["O", 0.2048, 0.9362, 0.8987], ["O", 0.8746, 0.6973, 0.7234], ["Mg", 0.7074, 0.203, 0.9224], ["Mg", 0.854, 0.5376, 0.7597], ["Mg", 0.2358, 0.7151, 0.6043], ["Si", 0.8685, 0.1243, 0.184], ["O", 0.8925, 0.8338, 0.0535], ["O", 0.2868, 0.7662, 0.76], ["Si", 0.3915, 0.5732, 0.1775], ["Mg", 0.236, 0.4371, 0.0814], ["Mg", 0.2615, 0.9153, 0.0841], ["O", 0.6326, 0.2253, 0.7635], ["O", 0.0231, 0.021, 0.6552], ["O", 0.3703, 0.8815, 0.2194], ["O", 0.9156, 0.616, 0.475], ["O", 0.2295, 0.0836, 0.1029], ["O", 0.7076, 0.0264, 0.8963], ["Si", 0.2448, 0.191, 0.1958], ["Mg", 0.0017, 0.6662, 0.6126], ["Mg", 0.0783, 0.0085, 0.8245], ["O", 0.4689, 0.2588, 0.4669], ["O", 0.0888, 0.7258, 0.8813], ["O", 0.8999, 0.2073, 0.7289], ["O", 0.9683, 0.0611, 0.1133], ["Si", 0.2134, 0.7983, 0.8733], ["O", 0.0843, 0.8075, 0.6098], ["Mg", 0.5778, 0.7154, 0.2381], ["O", 0.929, 0.139, 0.4574], ["Mg", 0.527, 0.0501, 0.918], ["Mg", 0.0665, 0.184, 0.0491], ["Mg", 0.0239, 0.2563, 0.3688], ["O", 0.8617, 0.4548, 0.1176], ["Mg", 0.1509, 0.6764, 0.0706], ["Si", 0.8973, 0.4745, 0.4845], ["O", 0.1538, 0.1728, 0.3006], ["O", 0.3507, 0.0265, 0.4383], ["Mg", 0.0129, 0.1835, 0.5974], ["O", 0.5599, 0.8121, 0.3847], ["O", 0.5799, 0.8385, 0.1193], ["O", 0.2343, 0.9799, 0.6238], ["O", 0.8667, 0.4474, 0.621], ["O", 0.2808, 0.7554, 0.988], ["O", 0.9129, 0.2448, 0.2417], ["O", 0.4383, 0.8897, 0.5797], ["O", 0.1239, 0.3747, 0.744], ["Mg", 0.6667, 0.942, 0.329], ["O", 0.1329, 0.5797, 0.6431], ["Mg", 0.6112, 0.8978, 0.5417], ["Mg", 0.6403, 0.368, 0.4361], ["Mg", 0.1989, 0.0981, 0.4331], ["Mg", 0.8398, 0.7222, 0.3666], ["O", 0.7071, 0.2629, 0.5382], ["O", 0.3994, 0.4327, 0.1679], ["O", 0.9267, 0.9523, 0.8543], ["O", 0.7978, 0.8629, 0.4597], ["O", 0.701, 0.5892, 0.9928], ["Mg", 0.3065, 0.6015, 0.4145], ["Mg", 0.9183, 0.9742, 0.3954], ["O", 0.2434, 0.7541, 0.4222], ["Mg", 0.4573, 0.313, 0.0482], ["O", 0.7119, 0.7988, 0.8664], ["O", 0.7609, 0.3722, 0.9348], ["Mg", 0.6273, 0.1609, 0.1593], ["O", 0.2448, 0.5035, 0.9252], ["O", 0.5627, 0.1916, 0.0114], ["O", 0.0933, 0.9596, 0.4423], ["Mg", 0.408, 0.3697, 0.3542], ["Mg", 0.4191, 0.4849, 0.5819], ["O", 0.4683, 0.6324, 0.0785], ["O", 0.5048, 0.6753, 0.8386], ["Mg", 0.7718, 0.3057, 0.6816], ["O", 0.804, 0.042, 0.2809], ["O", 0.4169, 0.1162, 0.6479], ["Mg", 0.8002, 0.3638, 0.2441], ["O", 0.9573, 0.8281, 0.29], ["O", 0.3927, 0.6501, 0.569], ["Si", 0.1056, 0.9371, 0.5816], ["Mg", 0.6496, 0.6631, 0.76], ["Si", 0.9829, 0.799, 0.1515], ["Mg", 0.8481, 0.986, 0.0], ["Si", 0.671, 0.9165, 0.8103], ["O", 0.3752, 0.2181, 0.2417], ["Si", 0.6638, 0.4755, 0.9163], ["O", 0.9659, 0.2985, 0.9832], ["Mg", 0.4937, 0.3023, 0.8093], ["O", 0.5392, 0.4181, 0.9357], ["O", 0.6639, 0.264, 0.2884], ["Mg", 0.4808, 0.1248, 0.3619], ["Mg", 0.4516, 0.7753, 0.7112], ["O", 0.5375, 0.4902, 0.4599], ["O", 0.0141, 0.4039, 0.4567], ["O", 0.7343, 0.6736, 0.2476], ["Mg", 0.2708, 0.1116, 0.9393], ["O", 0.7344, 0.9393, 0.684], ["Mg", 0.8636, 0.0428, 0.7311]]}, "run_times": ["r²SCAN and HSE06 on the channel's crystal in our DFT code (8 atoms): 8 s on 16 vCPUs (Intel Xeon).", "melt, quench and vibrations of the glass with PET-MAD, 6 runs (132 atoms): 2,830 to 3,625 s each on 4 vCPUs (AMD EPYC).", "r²SCAN relaxation of the glass in our DFT code, 6 runs (132 atoms): 139 to 285 s each on 16 vCPUs (AMD EPYC, Intel Xeon).", "levels of the glass in our DFT code, once with HSE06 and twice with dielectric-dependent PBE0, 6 runs (132 atoms): 309 to 537 s each on 16 vCPUs (AMD EPYC, Intel Xeon).", "melt and quench of the insulator on the channel with PET-MAD, 10 runs (301 atoms): 630 to 2,177 s each on 16 vCPUs (AMD EPYC, Intel Xeon).", "r²SCAN relaxation of the stack in our DFT code, 10 runs (397 atoms): 172 to 303 s each on 16 vCPUs (AMD EPYC, Intel Xeon)."]}